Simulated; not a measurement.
{"formula": "NiInGaF6", "space_group": "P312", "property": "band gap", "method": {"name": "HSE06, without phonons or spin–orbit coupling", "program": "dft", "known_error": "In our tests on 44 magnetic insulators of 3d metals, HSE06 missed the measured gap, mostly an edge of absorption, by 0.7 eV on average, and was usually too wide."}, "notes": ["The least direct gap is taken within one spin.", "HSE06's band edges were sought on its k-mesh, at points where the ground state's bands lie at or near their edges, and where its own levels pointed to a narrower gap. So a place that symmetry doesn't fix is usually taken from those bands, and is only rough.", "Excitations within a partly filled d shell can absorb light far below this gap.", "HSE06 with spin–orbit coupling isn't set up here for magnets.", "Spin–orbit coupling, which is left out, may change this gap.", "Coordinates of k are in the reciprocal axes of the conventional cell.", "The remaining notes are on the crystal's structure and ground state.", "r²SCAN+U can choose the wrong magnetic order, or give one to a crystal that really has none."], "caution": "The crystal's structure or ground state is in some doubt; see the notes after the results.", "structure": {"cell": {"a": 5.212, "c": 6.013}, "sites": [["Ni", "1a", 0, 0, 0], ["In", "1d", "1/3", "2/3", 0.5], ["Ga", "1e", "2/3", "1/3", 0], ["F", "6l", 0.3492, 0.0475, 0.8231]], "relaxed_in": "r²SCAN+U (U = 2.4 eV on Ni)", "starting_structure": "a calculated one from the Alexandria database"}, "values": {"band_gap_eV": 4.34, "gap_type": "between opposite spins", "valence_top_at": "near k = (0.33, 0.33, 0.21)", "conduction_bottom_at": "near k = (0.33, 0.33, 0.33)", "least_direct_gap_eV": 4.44, "least_direct_gap_at": "near k = (0.33, 0.33, 0.22)", "band_gap_with_spin_orbit_eV": null, "sizes_of_the_largest_moments_within_atomic_spheres_μB": {"Ni": 1.76}}, "ground_state": {"method": "r²SCAN+U", "program": "dft", "energy_above_hull_meV_per_atom": 99, "band_gap_eV": 3.45, "magnetic_order": "ferromagnetic", "kind_of_order_is_decided_in_this_method": false}, "notes_on_the_results": {"notes": ["The valence top is in the majority spin, and the conduction bottom in the other.", "At their nearest, the two edges' k-points lie 0.12 Å⁻¹ apart.", "The remaining notes are on the crystal's structure and ground state.", "The lowest calculated mixture of competing phases rests on the fitted energy of Ni, with which that metal's compounds are usually off by 0.1 eV for each of its atoms, and seldom by over 0.3. Alloys and other metal-rich compounds of Ni are left out in r²SCAN+U, and one of them might lower the mixture.", "The magnetic order is undecided, since the lowest states are too close to rank with confidence.", "The gap depends on the order: in r²SCAN+U and on the same k-points, another state, with opposed spins and no net moment, has a gap that is 0.16 eV wider."]}, "run_times": {"this_property": ["HSE06 single point with band energies (9 atoms, 48 k-points, bands at 5 k-points, spin-polarised): 33 s on 16 vCPUs (AMD EPYC)."]}}